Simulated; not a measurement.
{"formula": "Y2ScZn3", "space_group": "P-3m1", "property": "plasma frequency and Fermi velocity", "method": {"name": "r²SCAN", "program": "The DFT code and BoltzTraP2 26.3.1", "known_error": "In our tests on 28 metals, its plasma frequencies missed the measured ones by 13% in the median and were mostly too high, most of all in the magnets Fe and FeSn, at 1.7 and 2.6 times the measured."}, "notes": ["BoltzTraP2 interpolated the bands from 181 irreducible k-points. The sums over the Fermi surface are at 300 K, without spin–orbit coupling. The plasma frequency is Drude's, unscreened. All electrons are taken to have one mean free path λ, which isn't calculated. Correlations that make electrons heavier are left out."], "caution": "The crystal's structure or ground state is in some doubt; see the notes after the results.", "values": {"plasma_frequency_eV": 3.91, "rms_fermi_velocity_1e5_m_per_s": 4.02, "resistivity_times_mean_free_path_1e-16_ohm_m2": 13.7, "lowest_plasma_frequency_eV": 3.86, "highest_plasma_frequency_eV": 3.93, "resistivity_times_mean_free_path_along_best_axis_1e-16_ohm_m2": 13.6, "resistivity_times_mean_free_path_along_worst_axis_1e-16_ohm_m2": 14.0}, "structure": {"cell": {"a": 4.935, "c": 6.052}, "sites": [["Y", "2d", "1/3", "2/3", 0.3182], ["Sc", "1a", 0, 0, 0], ["Zn", "1b", 0, 0, 0.5], ["Zn", "2d", "1/3", "2/3", 0.8319]], "relaxed_in": "r²SCAN", "starting_structure": "a calculated one from the Alexandria database"}, "ground_state": {"method": "r²SCAN", "program": "dft", "energy_above_hull_meV_per_atom": 15, "magnetic_order": "none"}, "notes_on_the_results": {"notes": ["The plasma frequency is 3.93 eV in the ab plane and 3.86 along c, with a root mean square of 3.91. On their own k-mesh, these sums have 0.77 states per eV and atom at the Fermi level.", "The resistivity times λ is 13.6 × 10⁻¹⁶ Ω m² in the ab plane and 14.0 along c, with a harmonic mean of 13.7.", "The remaining notes are on the crystal's structure and ground state.", "Another structure of this formula, one from Alexandria in space group P4/mmm, lies 6 meV per atom below the crystal."]}, "run_times": {"this_property": ["r²SCAN single point with band energies, 2 runs (6 atoms, 448 k-points): 16 s (bands at 94 k-points) and 20 s (bands at 181 k-points) on 4 vCPUs (AMD EPYC).", "r²SCAN single point with band energies (6 atoms, 448 k-points, bands at 320 k-points): 9 s on 16 vCPUs (AMD EPYC).", "BoltzTraP2, band interpolation and Boltzmann transport, 2 runs (6 atoms, 5 bands): 4 s (94 irreducible k-points) and 4 s (181 irreducible k-points) on 4 vCPUs (AMD EPYC).", "Together these used 5.3 vCPU-minutes."]}}